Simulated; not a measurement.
{"material": "amorphous Sc₀.₉Si₀.₁O₁.₅₅ on 4H-SiC", "family": "amorphous insulators on GaN and silicon carbide", "design": {"channel": "4H-SiC", "host": "Sc", "guest": "Si", "share": 0.1, "nitrogen": 0}, "what": "one periodic stack of amorphous Sc₀.₉Si₀.₁O₁.₅₅ and 4H-SiC(0001), with two interfaces", "formula": "Sc36C120H24O74Si124", "method": "Quenched from the melt with the learned potential PET-MAD, and partly relaxed in r²SCAN with the channel's inner planes held. The barriers use this stack's line-up, HSE06 edges for the channel, and dielectric-dependent PBE0 edges for the vibrating glass. The channel is two mirrored halves, whose backs are capped with hydrogen and face each other across a gap.", "check_against_measurements": {"summary": "Barriers for holes were compared with 18 photoemission values from three groups, mostly of simple oxides on GaN. A change of insulator within one group's values was 0.63 eV off, against 1.03 eV for predicting no change, but among the metal oxides alone it was hardly better than predicting no change. Barriers for electrons failed the same check (1.6 eV off, no better than no change), and oxynitrides, the interface's own dipole and the other properties are unchecked.", "properties": {"barrier for holes": {"bar": "missed, with an error in a change of 0.63 eV, where 0.5 was allowed and predicting no change gives 1.03", "least_change_taken_as_resolved": "0.65 eV"}}, "failed": {"barrier for electrons": "an error in a change of 1.63 eV, against a bar of 0.50 and 1.60 for predicting no change"}}, "known_limit": "Against 12 measured cases on GaN and SiC, ten of this method's conduction edges were within about 0.8 eV, as often high as low. MgO's was about 3 eV too low, and that of an oxide of Al and Ti 1.5 eV too high. So a change in the barrier for electrons between insulators was no better than predicting none.", "caveats": ["By our own rule, a cell is partly crystallised if its cations' strongest Bragg peak is over half a perfect crystal's. Glassy ones have 0.15 to 0.4 of it, and some lie between.", "The hybrid's gaps of these glasses can miss those of real films by about 2 eV either way. Silica's is 9.9 eV against a measured 8.9 (Afanas'ev and Stesmans, 2000), and MgO's barriers on GaN are 2.3 eV for holes and 0.1 for electrons, against a measured 1.2 and 2.8 (Supardan and colleagues, 2019)."], "quench_ps": 13.8, "partly_crystallised": false, "strongest_bragg_peak_of_the_cations": 0.435, "barriers_ev": {"electrons": 0.745, "holes": 2.282}, "r2scan_gap_at_one_k_point_ev": 2.783, "largest_force_left_ev_angstrom": 0.067, "structure_from_learned_potential": {"lattice_angstrom": [[9.228, 5.328, 0.0], [-9.228, 5.328, 0.0], [0.0, 0.0, 43.874]], "sites_fractional": [["Si", 0.9997, 0.5062, 0.6254], ["Si", 0.1676, 0.8383, 0.6255], ["Si", 0.9967, 0.0028, 0.6245], ["Si", 0.1683, 0.341, 0.6241], ["Si", 0.3342, 0.6714, 0.6247], ["Si", 0.3274, 0.172, 0.6247], ["Si", 0.5029, 0.5076, 0.6261], ["Si", 0.6675, 0.838, 0.6239], ["Si", 0.4996, 0.0069, 0.6233], ["Si", 0.667, 0.3386, 0.6258], ["Si", 0.8328, 0.6692, 0.6255], ["Si", 0.8324, 0.1725, 0.6247], ["C", 0.1678, 0.6712, 0.6109], ["C", 0.3317, 0.0056, 0.6104], ["C", 0.1633, 0.1712, 0.6098], ["C", 0.336, 0.5062, 0.6104], ["C", 0.4997, 0.8378, 0.6104], ["C", 0.4987, 0.3377, 0.6117], ["C", 0.6684, 0.6713, 0.6104], ["C", 0.8318, 0.005, 0.6102], ["C", 0.6667, 0.1719, 0.6102], ["C", 0.8336, 0.5041, 0.6104], ["C", 0.0, 0.8358, 0.6112], ["C", 1.0, 0.339, 0.6109], ["Si", 0.1667, 0.6673, 0.5676], ["Si", 0.3326, 0.0009, 0.5673], ["Si", 0.1661, 0.1674, 0.5672], ["Si", 0.334, 0.5011, 0.5674], ["Si", 0.4997, 0.8337, 0.5672], ["Si", 0.4999, 0.3342, 0.568], ["Si", 0.6669, 0.6671, 0.5674], ["Si", 0.8331, 0.001, 0.5672], ["Si", 0.6668, 0.1678, 0.5673], ["Si", 0.8333, 0.5007, 0.5676], ["Si", 0.9999, 0.8334, 0.5677], ["Si", 0.9998, 0.3342, 0.5675], ["C", 0.1667, 0.5, 0.553], ["C", 0.3333, 0.8333, 0.553], ["C", 0.1667, 1.0, 0.553], ["C", 0.3333, 0.3333, 0.553], ["C", 0.5, 0.6667, 0.553], ["C", 0.5, 0.1667, 0.553], ["C", 0.6667, 0.5, 0.553], ["C", 0.8333, 0.8333, 0.553], ["C", 0.6667, 1.0, 0.553], ["C", 0.8333, 0.3333, 0.553], ["C", 0.0, 0.6667, 0.553], ["C", 0.0, 0.1667, 0.553], ["Si", 0.1667, 0.5, 0.5098], ["Si", 0.3333, 0.8333, 0.5098], ["Si", 0.1667, 1.0, 0.5098], ["Si", 0.3333, 0.3333, 0.5098], ["Si", 0.5, 0.6667, 0.5098], ["Si", 0.5, 0.1667, 0.5098], ["Si", 0.6667, 0.5, 0.5098], ["Si", 0.8333, 0.8333, 0.5098], ["Si", 0.6667, 1.0, 0.5098], ["Si", 0.8333, 0.3333, 0.5098], ["Si", 0.0, 0.6667, 0.5098], ["Si", 0.0, 0.1667, 0.5098], ["C", 0.1667, 0.6667, 0.4955], ["C", 0.3333, 0.0, 0.4955], ["C", 0.1667, 0.1667, 0.4955], ["C", 0.3333, 0.5, 0.4955], ["C", 0.5, 0.8333, 0.4955], ["C", 0.5, 0.3333, 0.4955], ["C", 0.6667, 0.6667, 0.4955], ["C", 0.8333, 0.0, 0.4955], ["C", 0.6667, 0.1667, 0.4955], ["C", 0.8333, 0.5, 0.4955], ["C", 0.0, 0.8333, 0.4955], ["C", 0.0, 0.3333, 0.4955], ["Si", 0.1667, 0.6667, 0.4524], ["Si", 0.3333, 0.0, 0.4524], ["Si", 0.1667, 0.1667, 0.4524], ["Si", 0.3333, 0.5, 0.4524], ["Si", 0.5, 0.8333, 0.4524], ["Si", 0.5, 0.3333, 0.4524], ["Si", 0.6667, 0.6667, 0.4524], ["Si", 0.8333, 0.0, 0.4524], ["Si", 0.6667, 0.1667, 0.4524], ["Si", 0.8333, 0.5, 0.4524], ["Si", 0.0, 0.8333, 0.4524], ["Si", 0.0, 0.3333, 0.4524], ["C", 1.0, 0.5, 0.4382], ["C", 0.1667, 0.8333, 0.4382], ["C", 0.0, 0.0, 0.4382], ["C", 0.1667, 0.3333, 0.4382], ["C", 0.3333, 0.6667, 0.4382], ["C", 0.3333, 0.1667, 0.4382], ["C", 0.5, 0.5, 0.4382], ["C", 0.6667, 0.8333, 0.4382], ["C", 0.5, 1.0, 0.4382], ["C", 0.6667, 0.3333, 0.4382], ["C", 0.8333, 0.6667, 0.4382], ["C", 0.8333, 0.1667, 0.4382], ["Si", 1.0, 0.5, 0.3951], ["Si", 0.1667, 0.8333, 0.3951], ["Si", 0.0, 0.0, 0.3951], ["Si", 0.1667, 0.3333, 0.3951], ["Si", 0.3333, 0.6667, 0.3951], ["Si", 0.3333, 0.1667, 0.3951], ["Si", 0.5, 0.5, 0.3951], ["Si", 0.6667, 0.8333, 0.3951], ["Si", 0.5, 1.0, 0.3951], ["Si", 0.6667, 0.3333, 0.3951], ["Si", 0.8333, 0.6667, 0.3951], ["Si", 0.8333, 0.1667, 0.3951], ["C", 0.1667, 0.6667, 0.3807], ["C", 0.3333, 0.0, 0.3807], ["C", 0.1667, 0.1667, 0.3807], ["C", 0.3333, 0.5, 0.3807], ["C", 0.5, 0.8333, 0.3807], ["C", 0.5, 0.3333, 0.3807], ["C", 0.6667, 0.6667, 0.3807], ["C", 0.8333, 0.0, 0.3807], ["C", 0.6667, 0.1667, 0.3807], ["C", 0.8333, 0.5, 0.3807], ["C", 0.0, 0.8333, 0.3807], ["C", 0.0, 0.3333, 0.3807], ["H", 0.1667, 0.6667, 0.3563], ["H", 0.3333, 0.0, 0.3563], ["H", 0.1667, 0.1667, 0.3563], ["H", 0.3333, 0.5, 0.3563], ["H", 0.5, 0.8333, 0.3563], ["H", 0.5, 0.3333, 0.3563], ["H", 0.6667, 0.6667, 0.3563], ["H", 0.8333, 0.0, 0.3563], ["H", 0.6667, 0.1667, 0.3563], ["H", 0.8333, 0.5, 0.3563], ["H", 0.0, 0.8333, 0.3563], ["H", 0.0, 0.3333, 0.3563], ["Si", 0.9992, 0.4955, 0.9997], ["Si", 0.1658, 0.8278, 0.9989], ["Si", 0.9972, 0.9944, 0.9992], ["Si", 0.1683, 0.3283, 0.9982], ["Si", 0.3332, 0.6635, 0.001], ["Si", 0.334, 0.1595, 0.0002], ["Si", 0.4987, 0.4989, 0.9997], ["Si", 0.6642, 0.8294, 0.0011], ["Si", 0.4985, 0.9939, 0.9998], ["Si", 0.667, 0.3295, 0.9999], ["Si", 0.8327, 0.6645, 0.9985], ["Si", 0.8343, 0.1659, 0.9998], ["C", 0.1652, 0.6627, 0.0141], ["C", 0.3319, 0.9937, 0.0143], ["C", 0.1658, 0.1609, 0.0134], ["C", 0.332, 0.4959, 0.0142], ["C", 0.4992, 0.8301, 0.0151], ["C", 0.5001, 0.3312, 0.0136], ["C", 0.6666, 0.6636, 0.0142], ["C", 0.833, 0.9982, 0.0138], ["C", 0.6665, 0.1637, 0.014], ["C", 0.8326, 0.4974, 0.0135], ["C", 0.9996, 0.8298, 0.0134], ["C", 0.0017, 0.3304, 0.0137], ["Si", 0.1662, 0.6661, 0.0573], ["Si", 0.3327, 0.9985, 0.0573], ["Si", 0.1663, 0.1655, 0.0569], ["Si", 0.333, 0.499, 0.0572], ["Si", 0.4998, 0.8329, 0.0577], ["Si", 0.5001, 0.3332, 0.0571], ["Si", 0.6666, 0.666, 0.0573], ["Si", 0.8336, 1.0, 0.0572], ["Si", 0.6667, 0.1663, 0.0572], ["Si", 0.8331, 0.4998, 0.057], ["Si", 1.0, 0.8328, 0.0569], ["Si", 0.0006, 0.3329, 0.057], ["C", 0.1667, 0.5, 0.0716], ["C", 0.3333, 0.8333, 0.0716], ["C", 0.1667, 1.0, 0.0716], ["C", 0.3333, 0.3333, 0.0716], ["C", 0.5, 0.6667, 0.0716], ["C", 0.5, 0.1667, 0.0716], ["C", 0.6667, 0.5, 0.0716], ["C", 0.8333, 0.8333, 0.0716], ["C", 0.6667, 1.0, 0.0716], ["C", 0.8333, 0.3333, 0.0716], ["C", 0.0, 0.6667, 0.0716], ["C", 0.0, 0.1667, 0.0716], ["Si", 0.1667, 0.5, 0.1148], ["Si", 0.3333, 0.8333, 0.1148], ["Si", 0.1667, 1.0, 0.1148], ["Si", 0.3333, 0.3333, 0.1148], ["Si", 0.5, 0.6667, 0.1148], ["Si", 0.5, 0.1667, 0.1148], ["Si", 0.6667, 0.5, 0.1148], ["Si", 0.8333, 0.8333, 0.1148], ["Si", 0.6667, 1.0, 0.1148], ["Si", 0.8333, 0.3333, 0.1148], ["Si", 0.0, 0.6667, 0.1148], ["Si", 0.0, 0.1667, 0.1148], ["C", 0.1667, 0.6667, 0.1292], ["C", 0.3333, 0.0, 0.1292], ["C", 0.1667, 0.1667, 0.1292], ["C", 0.3333, 0.5, 0.1292], ["C", 0.5, 0.8333, 0.1292], ["C", 0.5, 0.3333, 0.1292], ["C", 0.6667, 0.6667, 0.1292], ["C", 0.8333, 0.0, 0.1292], ["C", 0.6667, 0.1667, 0.1292], ["C", 0.8333, 0.5, 0.1292], ["C", 0.0, 0.8333, 0.1292], ["C", 0.0, 0.3333, 0.1292], ["Si", 0.1667, 0.6667, 0.1722], ["Si", 0.3333, 0.0, 0.1722], ["Si", 0.1667, 0.1667, 0.1722], ["Si", 0.3333, 0.5, 0.1722], ["Si", 0.5, 0.8333, 0.1722], ["Si", 0.5, 0.3333, 0.1722], ["Si", 0.6667, 0.6667, 0.1722], ["Si", 0.8333, 0.0, 0.1722], ["Si", 0.6667, 0.1667, 0.1722], ["Si", 0.8333, 0.5, 0.1722], ["Si", 0.0, 0.8333, 0.1722], ["Si", 0.0, 0.3333, 0.1722], ["C", 1.0, 0.5, 0.1864], ["C", 0.1667, 0.8333, 0.1864], ["C", 0.0, 0.0, 0.1864], ["C", 0.1667, 0.3333, 0.1864], ["C", 0.3333, 0.6667, 0.1864], ["C", 0.3333, 0.1667, 0.1864], ["C", 0.5, 0.5, 0.1864], ["C", 0.6667, 0.8333, 0.1864], ["C", 0.5, 1.0, 0.1864], ["C", 0.6667, 0.3333, 0.1864], ["C", 0.8333, 0.6667, 0.1864], ["C", 0.8333, 0.1667, 0.1864], ["Si", 1.0, 0.5, 0.2296], ["Si", 0.1667, 0.8333, 0.2296], ["Si", 0.0, 0.0, 0.2296], ["Si", 0.1667, 0.3333, 0.2296], ["Si", 0.3333, 0.6667, 0.2296], ["Si", 0.3333, 0.1667, 0.2296], ["Si", 0.5, 0.5, 0.2296], ["Si", 0.6667, 0.8333, 0.2296], ["Si", 0.5, 1.0, 0.2296], ["Si", 0.6667, 0.3333, 0.2296], ["Si", 0.8333, 0.6667, 0.2296], ["Si", 0.8333, 0.1667, 0.2296], ["C", 0.1667, 0.6667, 0.2439], ["C", 0.3333, 0.0, 0.2439], ["C", 0.1667, 0.1667, 0.2439], ["C", 0.3333, 0.5, 0.2439], ["C", 0.5, 0.8333, 0.2439], ["C", 0.5, 0.3333, 0.2439], ["C", 0.6667, 0.6667, 0.2439], ["C", 0.8333, 0.0, 0.2439], ["C", 0.6667, 0.1667, 0.2439], ["C", 0.8333, 0.5, 0.2439], ["C", 0.0, 0.8333, 0.2439], ["C", 0.0, 0.3333, 0.2439], ["H", 0.1667, 0.6667, 0.2683], ["H", 0.3333, 0.0, 0.2683], ["H", 0.1667, 0.1667, 0.2683], ["H", 0.3333, 0.5, 0.2683], ["H", 0.5, 0.8333, 0.2683], ["H", 0.5, 0.3333, 0.2683], ["H", 0.6667, 0.6667, 0.2683], ["H", 0.8333, 0.0, 0.2683], ["H", 0.6667, 0.1667, 0.2683], ["H", 0.8333, 0.5, 0.2683], ["H", 0.0, 0.8333, 0.2683], ["H", 0.0, 0.3333, 0.2683], ["O", 0.0925, 0.0489, 0.8326], ["Sc", 0.5234, 0.1484, 0.9352], ["Si", 0.9165, 0.6192, 0.8894], ["O", 0.4302, 0.1527, 0.7232], ["Sc", 0.2704, 0.2423, 0.933], ["O", 0.2615, 0.3345, 0.8908], ["O", 0.5017, 0.5081, 0.9619], ["Sc", 0.7512, 0.5382, 0.8159], ["O", 0.6642, 0.838, 0.6614], ["O", 0.6913, 0.5504, 0.7202], ["O", 0.7868, 0.3403, 0.8144], ["O", 0.4597, 0.4555, 0.7597], ["Sc", 0.1002, 0.3516, 0.7456], ["O", 0.9978, 0.4886, 0.9622], ["Sc", 0.8033, 0.3294, 0.7642], ["O", 0.9557, 0.6302, 0.7986], ["O", 0.631, 0.1196, 0.7679], ["Sc", 0.0038, 0.4957, 0.8227], ["O", 0.6627, 0.8584, 0.9061], ["O", 0.947, 0.9843, 0.7759], ["O", 0.4811, 0.2933, 0.9129], ["O", 0.0437, 0.4373, 0.9052], ["Sc", 0.3239, 0.0758, 0.8245], ["Sc", 0.864, 0.3312, 0.9289], ["O", 0.826, 0.0988, 0.8354], ["O", 0.4985, 0.9944, 0.9629], ["Si", 0.8212, 0.1859, 0.6984], ["Sc", 0.7744, 0.0012, 0.7513], ["O", 0.6789, 0.3474, 0.6624], ["O", 0.0032, 0.628, 0.7191], ["O", 0.8157, 0.3193, 0.7156], ["Sc", 0.6922, 0.7302, 0.8726], ["O", 0.7114, 0.6558, 0.7793], ["O", 0.0594, 0.8398, 0.7619], ["O", 0.8498, 0.8695, 0.7248], ["O", 0.6734, 0.4111, 0.7719], ["Sc", 0.1655, 0.6761, 0.6915], ["O", 0.1971, 0.6132, 0.8431], ["O", 0.3293, 0.6441, 0.9056], ["O", 0.8672, 0.7419, 0.8968], ["O", 0.0031, 0.5215, 0.6629], ["Sc", 0.3484, 0.5083, 0.6912], ["O", 0.1968, 0.8622, 0.8246], ["O", 0.9661, 0.193, 0.7131], ["O", 0.8243, 0.6627, 0.6633], ["O", 0.6082, 0.8555, 0.7742], ["O", 0.3538, 0.8672, 0.7134], ["Sc", 0.7081, 0.0232, 0.876], ["Sc", 0.2014, 0.4865, 0.877], ["O", 0.1342, 0.0527, 0.7251], ["Sc", 0.4146, 0.6848, 0.7564], ["O", 0.5917, 0.8296, 0.8477], ["Sc", 0.006, 0.1584, 0.8076], ["Sc", 0.4263, 0.0108, 0.7543], ["O", 0.989, 0.0041, 0.6611], ["O", 0.3148, 0.7924, 0.7745], ["O", 0.8177, 0.766, 0.8319], ["Sc", 0.0381, 0.8581, 0.9309], ["Sc", 0.4979, 0.6863, 0.9327], ["O", 0.0768, 0.7113, 0.905], ["Sc", 0.0941, 0.6716, 0.7605], ["Sc", 0.6277, 0.7435, 0.81], ["O", 0.8949, 0.1954, 0.7726], ["Sc", 0.6794, 0.1238, 0.8125], ["O", 0.6794, 0.153, 0.9073], ["Sc", 0.5187, 0.8632, 0.6884], ["Sc", 0.4642, 0.3915, 0.8756], ["O", 0.8317, 0.1826, 0.662], ["Sc", 0.3484, 0.031, 0.6868], ["Sc", 0.1195, 0.1654, 0.6872], ["O", 0.3455, 0.153, 0.963], ["O", 0.8372, 0.1686, 0.9618], ["Si", 0.9985, 0.9312, 0.7449], ["O", 0.3038, 0.1635, 0.6621], ["O", 0.8962, 0.5636, 0.8547], ["O", 0.036, 0.4668, 0.7747], ["O", 0.1899, 0.2837, 0.7783], ["O", 0.8065, 0.4762, 0.9096], ["O", 0.1806, 0.3525, 0.6614], ["Sc", 0.7109, 0.7196, 0.6931], ["O", 0.3778, 0.2762, 0.8378], ["O", 0.3415, 0.1058, 0.7804], ["Sc", 0.6618, 0.5008, 0.9358], ["O", 0.1587, 0.8146, 0.9612], ["O", 0.1491, 0.0516, 0.9083], ["O", 0.8293, 0.6639, 0.961], ["O", 0.4963, 0.0086, 0.6609], ["Sc", 0.3456, 0.7938, 0.8233], ["Sc", 0.0088, 0.8479, 0.8096], ["O", 0.1332, 0.3351, 0.8368], ["O", 0.9813, 0.9807, 0.9611], ["O", 0.6693, 0.3264, 0.9613], ["O", 0.5694, 0.5739, 0.9036], ["O", 0.6881, 0.0319, 0.711], ["O", 0.1781, 0.3186, 0.9613], ["O", 0.4861, 0.0226, 0.8323], ["O", 0.229, 0.5628, 0.726], ["O", 0.5731, 0.5461, 0.8407], ["O", 0.337, 0.6665, 0.9638], ["Sc", 0.0895, 0.1388, 0.8737], ["O", 0.4032, 0.6188, 0.8007], ["Sc", 0.3312, 0.4085, 0.811], ["Sc", 0.3251, 0.2338, 0.7475], ["Sc", 0.822, 0.4937, 0.6911], ["O", 0.2556, 0.3314, 0.717], ["O", 0.3361, 0.6744, 0.6633], ["O", 0.5212, 0.7006, 0.7139], ["Si", 0.6336, 0.5221, 0.7554], ["Sc", 0.8168, 0.9962, 0.9379], ["O", 0.1811, 0.8423, 0.6632], ["Sc", 0.1692, 0.6296, 0.9343], ["O", 0.9075, 0.0923, 0.8964], ["O", 0.5083, 0.5262, 0.6634], ["O", 0.6597, 0.8291, 0.9637]]}, "structure_after_r2scan": {"lattice_angstrom": [[9.228, 5.328, 0.0], [-9.228, 5.328, 0.0], [0.0, 0.0, 43.874]], "sites_fractional": [["Si", 0.9985, 0.504, 0.6251], ["Si", 0.167, 0.837, 0.6254], ["Si", 0.9957, 0.0007, 0.6245], ["Si", 0.1673, 0.3386, 0.6241], ["Si", 0.3327, 0.6691, 0.6246], ["Si", 0.3274, 0.1702, 0.6247], ["Si", 0.5021, 0.5057, 0.626], ["Si", 0.667, 0.8363, 0.624], ["Si", 0.4997, 0.0052, 0.6234], ["Si", 0.6661, 0.3361, 0.6256], ["Si", 0.8323, 0.6674, 0.6253], ["Si", 0.8319, 0.1704, 0.6246], ["C", 0.1668, 0.6697, 0.6109], ["C", 0.3319, 0.0042, 0.6105], ["C", 0.1629, 0.1694, 0.6099], ["C", 0.335, 0.5043, 0.6106], ["C", 0.4989, 0.836, 0.6106], ["C", 0.4982, 0.3362, 0.6117], ["C", 0.6676, 0.6697, 0.6105], ["C", 0.8312, 0.0034, 0.6102], ["C", 0.6665, 0.1701, 0.6103], ["C", 0.8325, 0.5022, 0.6104], ["C", 0.9994, 0.8344, 0.6112], ["C", 0.9992, 0.337, 0.611], ["Si", 0.1666, 0.6671, 0.5675], ["Si", 0.3328, 0.0007, 0.5673], ["Si", 0.166, 0.1671, 0.5672], ["Si", 0.3339, 0.5007, 0.5674], ["Si", 0.4996, 0.8334, 0.5673], ["Si", 0.4997, 0.3339, 0.568], ["Si", 0.6669, 0.6668, 0.5674], ["Si", 0.8329, 0.0007, 0.5672], ["Si", 0.6668, 0.1674, 0.5673], ["Si", 0.8332, 0.5003, 0.5675], ["Si", 0.9999, 0.8331, 0.5677], ["Si", 0.9997, 0.3339, 0.5675], ["C", 0.1667, 0.5, 0.553], ["C", 0.3333, 0.8333, 0.553], ["C", 0.1667, 1.0, 0.553], ["C", 0.3333, 0.3333, 0.553], ["C", 0.5, 0.6667, 0.553], ["C", 0.5, 0.1667, 0.553], ["C", 0.6667, 0.5, 0.553], ["C", 0.8333, 0.8333, 0.553], ["C", 0.6667, 1.0, 0.553], ["C", 0.8333, 0.3333, 0.553], ["C", 0.0, 0.6667, 0.553], ["C", 0.0, 0.1667, 0.553], ["Si", 0.1667, 0.5, 0.5098], ["Si", 0.3333, 0.8333, 0.5098], ["Si", 0.1667, 1.0, 0.5098], ["Si", 0.3333, 0.3333, 0.5098], ["Si", 0.5, 0.6667, 0.5098], ["Si", 0.5, 0.1667, 0.5098], ["Si", 0.6667, 0.5, 0.5098], ["Si", 0.8333, 0.8333, 0.5098], ["Si", 0.6667, 1.0, 0.5098], ["Si", 0.8333, 0.3333, 0.5098], ["Si", 0.0, 0.6667, 0.5098], ["Si", 0.0, 0.1667, 0.5098], ["C", 0.1667, 0.6667, 0.4955], ["C", 0.3333, 0.0, 0.4955], ["C", 0.1667, 0.1667, 0.4955], ["C", 0.3333, 0.5, 0.4955], ["C", 0.5, 0.8333, 0.4955], ["C", 0.5, 0.3333, 0.4955], ["C", 0.6667, 0.6667, 0.4955], ["C", 0.8333, 0.0, 0.4955], ["C", 0.6667, 0.1667, 0.4955], ["C", 0.8333, 0.5, 0.4955], ["C", 0.0, 0.8333, 0.4955], ["C", 0.0, 0.3333, 0.4955], ["Si", 0.1667, 0.6667, 0.4524], ["Si", 0.3333, 0.0, 0.4524], ["Si", 0.1667, 0.1667, 0.4524], ["Si", 0.3333, 0.5, 0.4524], ["Si", 0.5, 0.8333, 0.4524], ["Si", 0.5, 0.3333, 0.4524], ["Si", 0.6667, 0.6667, 0.4524], ["Si", 0.8333, 0.0, 0.4524], ["Si", 0.6667, 0.1667, 0.4524], ["Si", 0.8333, 0.5, 0.4524], ["Si", 0.0, 0.8333, 0.4524], ["Si", 0.0, 0.3333, 0.4524], ["C", 1.0, 0.5, 0.4382], ["C", 0.1667, 0.8333, 0.4382], ["C", 0.0, 0.0, 0.4382], ["C", 0.1667, 0.3333, 0.4382], ["C", 0.3333, 0.6667, 0.4382], ["C", 0.3333, 0.1667, 0.4382], ["C", 0.5, 0.5, 0.4382], ["C", 0.6667, 0.8333, 0.4382], ["C", 0.5, 1.0, 0.4382], ["C", 0.6667, 0.3333, 0.4382], ["C", 0.8333, 0.6667, 0.4382], ["C", 0.8333, 0.1667, 0.4382], ["Si", 1.0, 0.5, 0.3951], ["Si", 0.1667, 0.8333, 0.3951], ["Si", 0.0, 0.0, 0.3951], ["Si", 0.1667, 0.3333, 0.3951], ["Si", 0.3333, 0.6667, 0.3951], ["Si", 0.3333, 0.1667, 0.3951], ["Si", 0.5, 0.5, 0.3951], ["Si", 0.6667, 0.8333, 0.3951], ["Si", 0.5, 1.0, 0.3951], ["Si", 0.6667, 0.3333, 0.3951], ["Si", 0.8333, 0.6667, 0.3951], ["Si", 0.8333, 0.1667, 0.3951], ["C", 0.1667, 0.6667, 0.3807], ["C", 0.3333, 0.0, 0.3807], ["C", 0.1667, 0.1667, 0.3807], ["C", 0.3333, 0.5, 0.3807], ["C", 0.5, 0.8333, 0.3807], ["C", 0.5, 0.3333, 0.3807], ["C", 0.6667, 0.6667, 0.3807], ["C", 0.8333, 0.0, 0.3807], ["C", 0.6667, 0.1667, 0.3807], ["C", 0.8333, 0.5, 0.3807], ["C", 0.0, 0.8333, 0.3807], ["C", 0.0, 0.3333, 0.3807], ["H", 0.1667, 0.6667, 0.3563], ["H", 0.3333, 0.0, 0.3563], ["H", 0.1667, 0.1667, 0.3563], ["H", 0.3333, 0.5, 0.3563], ["H", 0.5, 0.8333, 0.3563], ["H", 0.5, 0.3333, 0.3563], ["H", 0.6667, 0.6667, 0.3563], ["H", 0.8333, 0.0, 0.3563], ["H", 0.6667, 0.1667, 0.3563], ["H", 0.8333, 0.5, 0.3563], ["H", 0.0, 0.8333, 0.3563], ["H", 0.0, 0.3333, 0.3563], ["Si", 0.0005, 0.4957, 1.0], ["Si", 0.1669, 0.828, 0.9989], ["Si", 0.9987, 0.9943, 0.9992], ["Si", 0.1692, 0.3285, 0.9985], ["Si", 0.3346, 0.6637, 0.001], ["Si", 0.3353, 0.1601, 0.0003], ["Si", 0.4995, 0.4991, 0.9998], ["Si", 0.6648, 0.8294, 0.0012], ["Si", 0.4994, 0.9942, 1.0], ["Si", 0.6681, 0.3295, 0.0002], ["Si", 0.8333, 0.6644, 0.9987], ["Si", 0.8352, 0.1659, 0.0001], ["C", 0.1665, 0.6631, 0.014], ["C", 0.3327, 0.994, 0.0143], ["C", 0.1669, 0.1611, 0.0134], ["C", 0.3329, 0.4961, 0.0142], ["C", 0.4999, 0.8302, 0.0151], ["C", 0.5011, 0.3314, 0.0135], ["C", 0.6673, 0.6638, 0.0143], ["C", 0.834, 0.998, 0.0138], ["C", 0.6673, 0.1637, 0.0141], ["C", 0.8338, 0.4976, 0.0136], ["C", 0.0005, 0.8298, 0.0134], ["C", 0.0026, 0.3306, 0.0138], ["Si", 0.1665, 0.6662, 0.0572], ["Si", 0.3327, 0.9984, 0.0572], ["Si", 0.1664, 0.1654, 0.0569], ["Si", 0.3331, 0.4991, 0.0572], ["Si", 0.4998, 0.8329, 0.0577], ["Si", 0.5003, 0.3333, 0.0571], ["Si", 0.6667, 0.666, 0.0573], ["Si", 0.8337, 0.9999, 0.0572], ["Si", 0.6668, 0.1662, 0.0572], ["Si", 0.8333, 0.4997, 0.057], ["Si", 0.0002, 0.8328, 0.0569], ["Si", 0.0008, 0.3329, 0.057], ["C", 0.1667, 0.5, 0.0716], ["C", 0.3333, 0.8333, 0.0716], ["C", 0.1667, 1.0, 0.0716], ["C", 0.3333, 0.3333, 0.0716], ["C", 0.5, 0.6667, 0.0716], ["C", 0.5, 0.1667, 0.0716], ["C", 0.6667, 0.5, 0.0716], ["C", 0.8333, 0.8333, 0.0716], ["C", 0.6667, 1.0, 0.0716], ["C", 0.8333, 0.3333, 0.0716], ["C", 0.0, 0.6667, 0.0716], ["C", 0.0, 0.1667, 0.0716], ["Si", 0.1667, 0.5, 0.1148], ["Si", 0.3333, 0.8333, 0.1148], ["Si", 0.1667, 1.0, 0.1148], ["Si", 0.3333, 0.3333, 0.1148], ["Si", 0.5, 0.6667, 0.1148], ["Si", 0.5, 0.1667, 0.1148], ["Si", 0.6667, 0.5, 0.1148], ["Si", 0.8333, 0.8333, 0.1148], ["Si", 0.6667, 1.0, 0.1148], ["Si", 0.8333, 0.3333, 0.1148], ["Si", 0.0, 0.6667, 0.1148], ["Si", 0.0, 0.1667, 0.1148], ["C", 0.1667, 0.6667, 0.1292], ["C", 0.3333, 0.0, 0.1292], ["C", 0.1667, 0.1667, 0.1292], ["C", 0.3333, 0.5, 0.1292], ["C", 0.5, 0.8333, 0.1292], ["C", 0.5, 0.3333, 0.1292], ["C", 0.6667, 0.6667, 0.1292], ["C", 0.8333, 0.0, 0.1292], ["C", 0.6667, 0.1667, 0.1292], ["C", 0.8333, 0.5, 0.1292], ["C", 0.0, 0.8333, 0.1292], ["C", 0.0, 0.3333, 0.1292], ["Si", 0.1667, 0.6667, 0.1722], ["Si", 0.3333, 0.0, 0.1722], ["Si", 0.1667, 0.1667, 0.1722], ["Si", 0.3333, 0.5, 0.1722], ["Si", 0.5, 0.8333, 0.1722], ["Si", 0.5, 0.3333, 0.1722], ["Si", 0.6667, 0.6667, 0.1722], ["Si", 0.8333, 0.0, 0.1722], ["Si", 0.6667, 0.1667, 0.1722], ["Si", 0.8333, 0.5, 0.1722], ["Si", 0.0, 0.8333, 0.1722], ["Si", 0.0, 0.3333, 0.1722], ["C", 1.0, 0.5, 0.1864], ["C", 0.1667, 0.8333, 0.1864], ["C", 0.0, 0.0, 0.1864], ["C", 0.1667, 0.3333, 0.1864], ["C", 0.3333, 0.6667, 0.1864], ["C", 0.3333, 0.1667, 0.1864], ["C", 0.5, 0.5, 0.1864], ["C", 0.6667, 0.8333, 0.1864], ["C", 0.5, 1.0, 0.1864], ["C", 0.6667, 0.3333, 0.1864], ["C", 0.8333, 0.6667, 0.1864], ["C", 0.8333, 0.1667, 0.1864], ["Si", 1.0, 0.5, 0.2296], ["Si", 0.1667, 0.8333, 0.2296], ["Si", 0.0, 0.0, 0.2296], ["Si", 0.1667, 0.3333, 0.2296], ["Si", 0.3333, 0.6667, 0.2296], ["Si", 0.3333, 0.1667, 0.2296], ["Si", 0.5, 0.5, 0.2296], ["Si", 0.6667, 0.8333, 0.2296], ["Si", 0.5, 1.0, 0.2296], ["Si", 0.6667, 0.3333, 0.2296], ["Si", 0.8333, 0.6667, 0.2296], ["Si", 0.8333, 0.1667, 0.2296], ["C", 0.1667, 0.6667, 0.2439], ["C", 0.3333, 0.0, 0.2439], ["C", 0.1667, 0.1667, 0.2439], ["C", 0.3333, 0.5, 0.2439], ["C", 0.5, 0.8333, 0.2439], ["C", 0.5, 0.3333, 0.2439], ["C", 0.6667, 0.6667, 0.2439], ["C", 0.8333, 0.0, 0.2439], ["C", 0.6667, 0.1667, 0.2439], ["C", 0.8333, 0.5, 0.2439], ["C", 0.0, 0.8333, 0.2439], ["C", 0.0, 0.3333, 0.2439], ["H", 0.1667, 0.6667, 0.2683], ["H", 0.3333, 0.0, 0.2683], ["H", 0.1667, 0.1667, 0.2683], ["H", 0.3333, 0.5, 0.2683], ["H", 0.5, 0.8333, 0.2683], ["H", 0.5, 0.3333, 0.2683], ["H", 0.6667, 0.6667, 0.2683], ["H", 0.8333, 0.0, 0.2683], ["H", 0.6667, 0.1667, 0.2683], ["H", 0.8333, 0.5, 0.2683], ["H", 0.0, 0.8333, 0.2683], ["H", 0.0, 0.3333, 0.2683], ["O", 0.0892, 0.0406, 0.8325], ["Sc", 0.5254, 0.1482, 0.9356], ["Si", 0.9204, 0.6186, 0.8891], ["O", 0.4262, 0.1476, 0.7238], ["Sc", 0.2725, 0.244, 0.9335], ["O", 0.2661, 0.3383, 0.8915], ["O", 0.5032, 0.5075, 0.9619], ["Sc", 0.7488, 0.5316, 0.8154], ["O", 0.6621, 0.8339, 0.6615], ["O", 0.6879, 0.5433, 0.7197], ["O", 0.7779, 0.327, 0.814], ["O", 0.459, 0.4547, 0.7594], ["Sc", 0.0965, 0.3459, 0.7449], ["O", 0.0006, 0.4902, 0.9625], ["Sc", 0.7897, 0.3133, 0.764], ["O", 0.9544, 0.6217, 0.7985], ["O", 0.6149, 0.112, 0.7681], ["Sc", 0.9938, 0.4815, 0.8225], ["O", 0.6686, 0.8587, 0.9063], ["O", 0.9513, 0.9785, 0.775], ["O", 0.4852, 0.2944, 0.9133], ["O", 0.0473, 0.4375, 0.9059], ["Sc", 0.3218, 0.0696, 0.8249], ["Sc", 0.8674, 0.3331, 0.9297], ["O", 0.8352, 0.1045, 0.8366], ["O", 0.5007, 0.995, 0.9631], ["Si", 0.82, 0.1774, 0.6985], ["Sc", 0.775, 0.9851, 0.7505], ["O", 0.675, 0.341, 0.6623], ["O", 0.9994, 0.619, 0.7186], ["O", 0.8155, 0.3114, 0.7156], ["Sc", 0.6979, 0.7305, 0.8726], ["O", 0.7121, 0.6528, 0.7788], ["O", 0.0639, 0.8325, 0.761], ["O", 0.8512, 0.8591, 0.7244], ["O", 0.6706, 0.4071, 0.7719], ["Sc", 0.1625, 0.6737, 0.6907], ["O", 0.1886, 0.6026, 0.8424], ["O", 0.3334, 0.6465, 0.9053], ["O", 0.8742, 0.744, 0.8959], ["O", 0.0008, 0.5177, 0.6627], ["Sc", 0.3456, 0.5037, 0.6908], ["O", 0.1923, 0.8556, 0.8247], ["O", 0.9638, 0.1828, 0.7136], ["O", 0.8229, 0.6575, 0.6631], ["O", 0.6069, 0.8506, 0.7749], ["O", 0.3496, 0.8623, 0.7132], ["Sc", 0.7202, 0.0279, 0.877], ["Sc", 0.2036, 0.4873, 0.8775], ["O", 0.1355, 0.0473, 0.7244], ["Sc", 0.413, 0.6759, 0.7568], ["O", 0.6086, 0.8355, 0.8476], ["Sc", 0.0051, 0.1512, 0.8076], ["Sc", 0.4122, 0.0008, 0.7549], ["O", 0.9874, 0.0007, 0.6611], ["O", 0.308, 0.7805, 0.7744], ["O", 0.8172, 0.756, 0.8314], ["Sc", 0.0429, 0.8594, 0.9305], ["Sc", 0.5015, 0.6863, 0.9328], ["O", 0.0817, 0.7112, 0.9044], ["Sc", 0.0887, 0.6569, 0.7599], ["Sc", 0.6252, 0.7353, 0.8104], ["O", 0.8752, 0.1732, 0.7743], ["Sc", 0.6779, 0.1067, 0.8114], ["O", 0.6844, 0.1537, 0.9079], ["Sc", 0.5162, 0.8584, 0.6882], ["Sc", 0.466, 0.3892, 0.8761], ["O", 0.8311, 0.1775, 0.6622], ["Sc", 0.3489, 0.0284, 0.6867], ["Sc", 0.1202, 0.1603, 0.6868], ["O", 0.3474, 0.1539, 0.963], ["O", 0.8392, 0.1685, 0.9622], ["Si", 0.0016, 0.9232, 0.7441], ["O", 0.3041, 0.1607, 0.6622], ["O", 0.8928, 0.5547, 0.8549], ["O", 0.0242, 0.4501, 0.7744], ["O", 0.186, 0.2814, 0.7782], ["O", 0.8121, 0.479, 0.9103], ["O", 0.179, 0.3481, 0.6616], ["Sc", 0.7068, 0.7112, 0.692], ["O", 0.3727, 0.2676, 0.8392], ["O", 0.3297, 0.0997, 0.7808], ["Sc", 0.6639, 0.4997, 0.9363], ["O", 0.1598, 0.8144, 0.9611], ["O", 0.1571, 0.0532, 0.908], ["O", 0.829, 0.6628, 0.9612], ["O", 0.4962, 0.0052, 0.6611], ["Sc", 0.3354, 0.7847, 0.8224], ["Sc", 0.0075, 0.8411, 0.8088], ["O", 0.1374, 0.328, 0.8373], ["O", 0.9847, 0.9807, 0.961], ["O", 0.671, 0.3262, 0.9615], ["O", 0.5742, 0.5741, 0.9035], ["O", 0.6871, 0.0237, 0.7113], ["O", 0.1791, 0.3188, 0.9616], ["O", 0.4804, 0.0106, 0.8303], ["O", 0.2256, 0.5575, 0.7267], ["O", 0.569, 0.5407, 0.8401], ["O", 0.3392, 0.6658, 0.9637], ["Sc", 0.0967, 0.14, 0.8733], ["O", 0.4003, 0.6128, 0.8015], ["Sc", 0.3285, 0.4014, 0.8118], ["Sc", 0.3237, 0.2315, 0.7476], ["Sc", 0.819, 0.4857, 0.6905], ["O", 0.2533, 0.3274, 0.717], ["O", 0.334, 0.6706, 0.6634], ["O", 0.5188, 0.6959, 0.7141], ["Si", 0.6326, 0.5188, 0.755], ["Sc", 0.8197, 0.9961, 0.9386], ["O", 0.1807, 0.8408, 0.6631], ["Sc", 0.1721, 0.6302, 0.9346], ["O", 0.9168, 0.0929, 0.8973], ["O", 0.5076, 0.5244, 0.6635], ["O", 0.6611, 0.8294, 0.9639]]}, "definitions": "The barrier for holes is the channel's valence edge less the insulator's, and that for electrons is the insulator's conduction edge less the channel's. By our own rule, the glass's valence edge passes over one filled level for every 20 anions, which in oxides usually puts it 0.2 to 0.7 eV under the highest, and with nitrogen can put it further. Its conduction edge passes over up to as many empty levels that are spread over fewer than ten atoms.", "run_times": ["r²SCAN and HSE06 on the channel's crystal (8 atoms): 8 s on 16 vCPUs (Intel Xeon).", "melt, quench and vibrations of the glass with PET-MAD, 6 runs (107 atoms): 1,843 to 2,151 s each on 4 vCPUs (AMD EPYC).", "r²SCAN relaxation of the glass in the DFT code, 6 runs (107 atoms): 164 to 900 s each on 16 vCPUs (AMD EPYC, Intel Xeon).", "levels of the glass in the DFT code, once with HSE06 and twice with dielectric-dependent PBE0, 6 runs (107 atoms): 231 to 603 s each on 16 vCPUs (AMD EPYC, Intel Xeon).", "melt and quench of the insulator on the channel with PET-MAD, 10 runs (282 atoms): 779 to 1,860 s each on 16 vCPUs (AMD EPYC, Intel Xeon).", "r²SCAN relaxation of the stack in the DFT code, 10 runs (378 atoms): 153 to 546 s each on 16 vCPUs (AMD EPYC, Intel Xeon)."]}